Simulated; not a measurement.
{"title": "Selective deposition: a molecule's loss from a full layer of AcOH [acetic acid] on amorphous MoO₃ with 4.1 OH per nm² (a model of molybdenum's native oxide), by H₂O [water]", "notation": "A star marks what is bound to the surface. Where an atom or a bond is called the face's, it may be the layer's.", "scope": "Only a few sorts of loss were searched, and “the by-product” is whatever leaves the layer. No other isomer of what leaves was searched.", "series": [{"series": "Selective deposition: a molecule's loss from a layer of AcOH [acetic acid] on each surface, by H₂O [water]", "what_changes": "the surface"}, {"series": "Selective deposition: a molecule's loss from a layer of each inhibitor on amorphous MoO₃ with 4.1 OH per nm² (a model of molybdenum's native oxide), by H₂O [water]", "what_changes": "the inhibitor"}, {"series": "Selective deposition: a molecule's loss from a layer of AcOH [acetic acid] on amorphous MoO₃ with 4.1 OH per nm² (a model of molybdenum's native oxide), by each co-reactant", "what_changes": "the co-reactant"}], "method": {"slab": "The slab is a free film of fixed area, which a learned potential quenched from the melt, gave three split water molecules on top, and annealed. r²SCAN+rVV10 then relaxed it, and found no lower form in three anneals of 2 ps from 600 K. Its lower part is held, and its back is bare. It carries a layer of C₂H₃O₂ from AcOH, held by O–Mo and C–Mo bonds, in place of some of the face's OH (AcOH + OH* → C₂H₃O₂* + H₂O), with 6 in the cell, or 4.1 per nm². Learned potentials proposed that packing, and it's full by our own criterion. For each sort of loss up to three molecules were tried, from the half that the potential finds better held (or the nearest pairs, for a disulfide), and the easiest is given. A weaker one may go sooner, and the last ones later. For this record DFT relaxed all but the 43 held atoms of the slab's 135 (Mo₂₄C₁₂H₁₈O₈₁), in a periodic cell of 13.00 by 13.00 Å at 120° (1.46 nm²) that is 30 Å high.", "dft": "Plane-wave PAW DFT, with a cutoff of 540 eV (around which the plane waves fade out), the Γ point alone, Gaussian smearing of 0.01 eV and a dipole correction. Each gas is one molecule in a box, at the same cutoff. Structures were converged on r²SCAN+rVV10's own forces, to 0.03 eV/Å unless a doubt says otherwise, by our optimiser, in which a learned potential only chooses the next point. Each energy is then a single point with a search for lower electronic states, magnetic ones included. The values in HSE06-D3(BJ), optB88-vdW, rev-vdW-DF2 and ωB97M-V are such single points on r²SCAN+rVV10's structures, and not those methods' own minima or saddles.", "search_for_poses": "The bound state is the lowest unreacted one that the searches for reactions met, so only places near the reacting sites were tried.", "search_for_reactions": "The sorts of reaction were chosen by rule, from the molecule's groups and the face's sites. Each was searched with the potential PET-MAD (PET-MAD-S 1.6, learned from r²SCAN without spin), with D3(BJ) added, from many docked starts at a few sites of each kind, by climbing from half-made bonds and by driving them. DFT followed the likeliest paths of the likeliest sorts, going by their tops and by how firmly their products are held. A product is its own path's, where one was joined, and a lower one may lie at another site. No barrier was searched for between the gas, the bound state and a path's own start. A lower path, or another reaction altogether, may exist.", "warnings": "The optimiser's points go through the program's interface for dynamics, which can warn of a trajectory's energy whenever the search jumps to an unrelated structure. A real change of electronic state at a given structure shows against its single point, and is then listed as a doubt.", "states": "All of these are r²SCAN+rVV10's, unless a key names another method. An atom's number is its place in the cell, and a bonded neighbour is any atom within about 1.3 times the sum of the covalent radii, which at a saddle can be a mere contact. An imaginary wavenumber is from DFT's curvature along a direction that the optimiser's model gave, so its size is a lower limit. A slab's gap and edges are those of the whole thin slab at its k-points, surface states and underside included, so they aren't the material's own. Where a molecule has no bound empty level, its LUMO is a state of its box. The dipole is the whole cell's, and is positive where its positive end is on top. Positions are those of the molecule and the atoms that hold it, with the vacuum along +z."}, "known_errors": ["This method's transition states missed our check against measurements: r²SCAN+rVV10 put 18 of 19, mostly of small molecules on silicon and metals, lower against the gas than experiments do, and was off by 0.38 eV on average (76% of their mean size, or 3.7 decades in a rate at 250 °C), and rev-vdW-DF2 by 0.30 eV (59%). A second check judged r²SCAN+rVV10's mean errors by pass marks that we fixed beforehand. Its measurements are mostly of small molecules, and its desorptions mostly of weakly bound ones, near 200 K. The 55 free-energy barriers to desorption from metals were 22% off, mostly too high, which passes, but is no better than guessing one value for all (rev-vdW-DF2 was 30% off, mostly too low, and misses). Without Au and Ag r²SCAN+rVV10's error is 32%, which would miss. The 31 on bare oxides and graphite were 18% off, which passes (rev-vdW-DF2 was 29% off, and misses). The 20 prefactors of desorption were 1.5 decades off, mostly too high, which only just passes, but is no better than guessing one value for all. The 16 free-energy barriers to a first reaction on metals were 26% off, mostly too low, which misses (rev-vdW-DF2 was 26% off, mostly too low, and misses). The 14 free-energy barriers to a layer's decomposition on metals were 51% off, mostly too high, which misses, and is no better than guessing one value for all (rev-vdW-DF2 was 50% off, and misses). The worst was four times too high, in a perfect layer that left its fragments no free site, and 3 more layers gave no value. The 10 chances that a precursor reacts at a collision were 4.2 decades off, too high in 8, which misses, and is no better than guessing one value for all (rev-vdW-DF2 was 4.0 decades off, too high in 8, and misses). About half of those references are our estimates from the dose that saturates a face, whereas the calculation is for its best site. The 12 chances that H₂ or CH₄ reacts at a collision with a metal were 1.6 decades off, too high in 12, which passes (rev-vdW-DF2 was 1.0 decades off, too high in 10, and passes). The 43 full layers' densities were 27% off, which misses. On metals the outcome was right for 42 of 43 molecules that react on heating, and 18 of 27 that leave whole, which misses. Another 5 of its slowest cases hadn't ended. No rate was checked for a precursor of Mo, Ru or Hf, on a native oxide, or for any precursor on a layer.", "Outside the rates, energies are electronic ones, extrapolated to no smearing, with no zero-point, thermal or entropy terms and no spin–orbit coupling. They hold for this slab and coverage, and the slab's size wasn't varied for this case.", "The layer is one small, perfect patch, and its neighbours' rearranging adds noise to every energy. A molecule beside a gap, a step or an earlier loss may go much sooner. One that has made further bonds to the face or to its neighbours, which this layer leaves out, may go much later.", "These are calculated steps on ideal slabs, and no forecast of whether or where a film grows, even where the methods agree. A rule that we built on such steps called 22 of 50 published cases of selective deposition rightly (44%), where always saying “no selectivity” gets 25."], "doubts": ["This is one patch of 1.5 nm² of one glass, whose sites differ from each other and from other patches'. It has a hollow about 5 Å deep. All of its Mo is Mo(VI), where a real native oxide has lower oxides and the metal beneath it, which can take or give electrons.", "Some of these results are doubtful; see the notes after them."], "binding": {"value": {"quantity": "adsorption energy, which is negative where it binds. With its sign turned it's the barrier to desorption, if none lies in the way of adsorption", "eV": {"r²SCAN+rVV10": -0.46, "HSE06-D3(BJ)": -0.39, "optB88-vdW": -0.42, "rev-vdW-DF2": -0.38, "ωB97M-V": -0.43}, "agreement": "The slab's 5 methods with dispersion agree on the sign, and span 0.08 eV, or 17% of r²SCAN+rVV10's value."}, "held_by": "1 hydrogen bond between its H and the face's O", "shortest_distances_Å": {"its H to the face's O": 2.01}, "states": {"the surface alone": {"bonded_neighbours_Å": {"Mo55": "O9 1.67, O69 1.76, O7 1.83, O124 2.03, O132 2.15", "O96": "C95 1.30, Mo12 2.07"}, "bader_charges_e": {"Mo55": 2.75, "O96": -1.18}, "gap_eV": {"r²SCAN+rVV10": 2.52, "HSE06-D3(BJ)": 3.54}, "band_edges_from_the_vacuum_eV": {"r²SCAN+rVV10": {"highest_filled": -6.74, "lowest_empty": -4.22}, "HSE06-D3(BJ)": {"highest_filled": -7.52, "lowest_empty": -3.98}}, "dipole_e_Å": 1.64}, "the free molecule": {"bonded_neighbours_Å": {"O136": "H137 0.96, H138 0.96", "H137": "O136 0.96", "H138": "O136 0.96"}, "bader_charges_e": {"O136": -1.13, "H137": 0.57, "H138": 0.57}, "homo_lumo_gap_eV": {"r²SCAN+rVV10": 7.22, "HSE06-D3(BJ)": 7.97}}, "the bound molecule": {"bonded_neighbours_Å": {"Mo55": "O9 1.67, O69 1.76, O7 1.84, O124 2.03, O132 2.14", "O96": "C95 1.30, Mo12 2.09", "O136": "H137 0.96, H138 0.97", "H137": "O136 0.96", "H138": "O136 0.97"}, "bader_charges_e": {"Mo55": 2.75, "O96": -1.19, "O136": -1.19, "H137": 0.58, "H138": 0.6, "sum over the atoms from the gas": -0.01}, "gap_eV": {"r²SCAN+rVV10": 2.29, "HSE06-D3(BJ)": 3.51}, "dipole_e_Å": 1.27}}, "vibrations": {"method": "r²SCAN+rVV10, harmonic, with imaginary wavenumbers written as negative", "moving_atoms": "H2O2", "zero_point_energy_less_the_reactants_eV": 0.08, "wavenumbers_per_cm": [3831, 3697, 1638, 923, 596, 514, 377, 287, 252, 122, 98, 88]}, "positions_Å": "O7 -6.08 12.36 17.15; O9 -3.95 14.12 17.24; Mo12 -9.92 14.90 17.15; Mo55 -4.26 12.50 16.93; O69 -4.14 12.22 15.19; C95 -7.63 16.02 17.25; O96 -8.05 15.09 18.05; O124 -4.17 11.49 18.69; O132 -2.17 12.08 17.20; O136 -6.64 13.31 19.97; H137 -6.02 12.76 19.47; H138 -7.03 13.89 19.32"}, "notes_on_the_binding": ["HSE06-D3(BJ)'s values are less sure, since the program warned of the surface alone and the bound molecule (dispersion reference change)."], "reactions": [{"sort": "the group's replacement by the co-reactant", "equation": "C₂H₃O₂* + H₂O → AcOH + OH*", "outcome": "DFT joined no sound path from the reactants to the product. Nor did it find a saddle near the proposed top.", "doubts": ["Some of these results are doubtful; see the notes after them."], "values": [{"quantity": "barrier, from the bound molecule to the constrained top", "eV": {"r²SCAN+rVV10": 0.53, "HSE06-D3(BJ)": 0.52, "optB88-vdW": 0.48, "rev-vdW-DF2": 0.45, "ωB97M-V": 0.61}, "agreement": "The slab's 5 methods with dispersion span 0.16 eV, or 30% of r²SCAN+rVV10's value."}, {"quantity": "energy of the constrained top, from the reactants apart", "eV": {"r²SCAN+rVV10": 0.07, "HSE06-D3(BJ)": 0.13, "optB88-vdW": 0.06, "rev-vdW-DF2": 0.08, "ωB97M-V": 0.18}, "agreement": "The slab's 5 methods with dispersion agree on the sign, and span 0.12 eV, about a value near zero."}, {"quantity": "reaction energy with the by-product in the gas, from the reactants apart", "eV": {"r²SCAN+rVV10": -0.29, "HSE06-D3(BJ)": -0.36, "optB88-vdW": -0.26, "rev-vdW-DF2": -0.43, "ωB97M-V": -0.2}, "agreement": "The slab's 5 methods with dispersion agree on the sign, and span 0.23 eV, or 79% of r²SCAN+rVV10's value."}], "notes": ["HSE06-D3(BJ)'s values are less sure, since the program warned of the surface before the step, the adsorbed complex, the surface after the step and the constrained top (dispersion reference change)."], "states": [{"state": "the constrained top", "lengths_Å": {"H137–O124": 1.06, "O136–Mo55": 2.08, "O136–H137": 1.38, "O124–Mo55": 3.61, "O125–Mo16": 2.43}, "bonded_neighbours_Å": {"Mo16": "O13 1.68, O25 1.70, O118 1.92, O131 1.96, O125 2.43, O19 2.47", "Mo55": "O9 1.67, O69 1.79, O7 1.83, O136 2.08, O132 2.13", "O124": "H137 1.06, C123 1.30", "O125": "C123 1.23, Mo16 2.43", "O136": "H138 0.96, Mo55 2.08", "H137": "O124 1.06"}, "bader_charges_e": {"Mo16": 2.77, "Mo55": 2.75, "O124": -1.27, "O125": -1.27, "O136": -1.17, "H137": 0.66}, "gap_eV": {"r²SCAN+rVV10": 2.54, "HSE06-D3(BJ)": 3.58}, "dipole_e_Å": 1.74}, {"state": "the surface after the step", "is": "a minimum", "lengths_Å": {"O136–Mo16": 1.93}, "bonded_neighbours_Å": {"Mo12": "O3 1.69, O22 1.69, O34 1.90, O96 2.08, O97 2.24, O136 2.45, C95 2.55", "Mo16": "O13 1.68, O25 1.71, O136 1.93, O131 2.06, O125 2.11, O19 2.37", "O136": "H138 0.97, Mo16 1.93, Mo12 2.45"}, "bader_charges_e": {"Mo12": 2.73, "Mo16": 2.81, "O136": -1.15}, "gap_eV": {"r²SCAN+rVV10": 2.46, "HSE06-D3(BJ)": 3.47}, "band_edges_from_the_vacuum_eV": {"r²SCAN+rVV10": {"highest_filled": -7.17, "lowest_empty": -4.71}, "HSE06-D3(BJ)": {"highest_filled": -7.95, "lowest_empty": -4.48}}, "dipole_e_Å": 1.34, "other_bonds_since_the_reactants": "Mo12–O136 formed"}], "positions_Å": {"the constrained top": "O7 -5.98 12.75 17.17; O9 -3.78 14.47 16.85; Mo12 -3.76 3.22 17.15; O13 -0.98 7.64 17.29; Mo16 -2.33 8.08 16.39; O19 -4.24 8.80 14.99; O25 -1.85 7.75 14.80; Mo55 -4.18 12.85 16.87; O69 -4.14 12.34 15.16; C115 -5.65 6.90 18.09; C116 -4.33 6.27 17.80; O117 -3.95 5.27 18.40; O118 -3.67 6.74 16.76; H119 -5.90 6.77 19.14; H120 -6.40 6.35 17.51; H121 -5.67 7.95 17.81; C123 -3.55 9.36 19.37; O124 -2.91 10.48 19.29; O125 -3.26 8.43 18.61; O131 -2.25 10.04 16.47; O132 -2.18 12.13 17.11; O136 -3.98 12.62 18.93; H137 -3.47 11.39 19.31; H138 -3.29 13.23 19.23", "the surface after the step": "O7 -5.93 11.78 17.10; O9 -4.02 13.66 17.53; Mo12 -4.08 4.71 17.86; O13 -1.01 7.67 17.04; Mo16 -2.36 8.00 16.10; O19 -4.29 8.78 14.96; O25 -1.81 7.89 14.49; Mo55 -4.10 12.10 16.94; O69 -4.02 12.14 15.20; C123 -4.06 9.31 18.53; O124 -4.01 10.58 18.31; O125 -3.58 8.45 17.76; O131 -2.14 10.04 16.26; O132 -2.05 11.94 17.30; O136 -3.25 6.29 16.17; H138 -3.41 5.88 15.30"}, "notes_on_the_results": {"doubts": ["Its top is no saddle, but a structure on the way that stands in for one, so it's rough."]}}], "rates": {"about": "Rates are by transition-state theory, from each named method's energies on r²SCAN+rVV10's structures, with a value for each temperature. The spread is the range of the methods' logarithms. rev-vdW-DF2 and optB88-vdW are close kin, so their agreement shows little. Gases are ideal, with their translation, rigid rotation, symmetry number and spin. Calculated vibrations are r²SCAN+rVV10's harmonic ones, of the whole molecule and of the surface's light atoms that it engages. A small imaginary one counts as real, and any under 50 cm⁻¹ is raised to that. Estimated vibrations come from a rule of ours, which turns a gas's rigid motions into soft vibrations and is fitted to calculated ones, so their prefactors are only typical ones. On 919 calculated states, most of them outside that fit, it misses the free energy's thermal part by 12% on average (about 13-fold in a rate at 280 °C), and by far more with bulky ligands, so it's shifted to match a like calculated state where there is one. Every site is taken to cover 0.2 nm², to match the calculated one, to ignore its neighbours and to trap each molecule that strikes it while it's empty. Desorption follows from that by detailed balance. “At once” marks a constant over kT/h, about 10¹³ s⁻¹, where this theory fails and no spread is given. A reaction's rate is how fast an unreacted site is converted for good, if that were its only reaction. A layer's group that leaves as a molecule counts as lost only once it's in the gas. The rate includes the wait for a molecule, so it can't exceed the collisions, and methods that all reach that limit may still differ on the barrier. Tunnelling, other conformers and a weakly bound molecule's free gliding are left out, so the spread isn't the whole error. These are single steps on an ideal face, and not rates of growth. An estimate of a top's vibrations is raised by 0.18 eV at 500 K, which is the median excess of the calculated ones in like losses.", "celsius": [150, 250, 350, 450], "gas_pressure_Pa": 10, "log10_collisions_with_a_site_per_second": [4.8, 4.7, 4.7, 4.7], "the_whole_molecule": {"vibrations": "calculated", "entropy_of_adsorption_J_per_mol_K_at_250_C_and_1_bar": -125, "desorption": {"log10_prefactor_per_second_at_250_C": 15.0, "arrhenius_activation_energy_eV_at_250_C": {"r²SCAN+rVV10": 0.34, "rev-vdW-DF2": 0.26, "optB88-vdW": 0.31, "HSE06-D3(BJ)": 0.27, "ωB97M-V": 0.31}, "log10_rate_constant_per_second": {"r²SCAN+rVV10": [10.9, 11.7, 12.2, 12.6], "rev-vdW-DF2": [11.9, 12.5, 12.9, 13.2], "optB88-vdW": [11.4, 12.1, 12.5, 12.9], "HSE06-D3(BJ)": [11.8, 12.4, 12.8, 13.1], "ωB97M-V": [11.3, 12.0, 12.5, 12.8], "spread": [1.0, 0.8, 0.7, 0.6]}}, "log10_share_of_sites_taken_if_it_did_not_react": {"r²SCAN+rVV10": [-6.1, -7.0, -7.5, -7.9], "rev-vdW-DF2": [-7.1, -7.8, -8.2, -8.5], "optB88-vdW": [-6.6, -7.3, -7.8, -8.2], "HSE06-D3(BJ)": [-7.0, -7.7, -8.1, -8.4], "ωB97M-V": [-6.5, -7.3, -7.8, -8.2], "spread": [1.0, 0.8, 0.7, 0.6]}}, "reactions": [{"equation": "C₂H₃O₂* + H₂O → AcOH + OH*", "note": "A constrained structure stands in for its transition state, so its rate is rough.", "vibrations": "calculated and estimated", "over_its_transition_state_from_the_bound_molecule": {"log10_prefactor_per_second_at_250_C": 12.0, "arrhenius_activation_energy_eV_at_250_C": {"r²SCAN+rVV10": 0.58, "rev-vdW-DF2": 0.5, "optB88-vdW": 0.53, "HSE06-D3(BJ)": 0.56, "ωB97M-V": 0.66}, "log10_rate_constant_per_second": {"r²SCAN+rVV10": [5.1, 6.4, 7.3, 8.0], "rev-vdW-DF2": [6.0, 7.2, 7.9, 8.5], "optB88-vdW": [5.7, 6.9, 7.7, 8.3], "HSE06-D3(BJ)": [5.3, 6.6, 7.4, 8.1], "ωB97M-V": [4.2, 5.7, 6.7, 7.4], "spread": [1.8, 1.5, 1.2, 1.1]}}, "log10_chance_that_a_colliding_molecule_reacts_before_it_leaves": {"r²SCAN+rVV10": [-5.8, -5.3, -4.9, -4.6], "rev-vdW-DF2": [-5.9, -5.4, -5.0, -4.7], "optB88-vdW": [-5.7, -5.2, -4.8, -4.5], "HSE06-D3(BJ)": [-6.5, -5.9, -5.4, -5.0], "ωB97M-V": [-7.1, -6.4, -5.8, -5.4], "spread": [1.4, 1.2, 1.0, 0.9]}, "log10_rate_per_site_per_second": {"r²SCAN+rVV10": [-1.0, -0.6, -0.2, 0.1], "rev-vdW-DF2": [-1.1, -0.6, -0.3, 0.0], "optB88-vdW": [-0.9, -0.5, -0.1, 0.1], "HSE06-D3(BJ)": [-1.7, -1.1, -0.7, -0.3], "ωB97M-V": [-2.4, -1.7, -1.1, -0.7], "spread": [1.5, 1.2, 1.0, 0.8]}}]}, "notes_on_the_results": {"doubts": ["The layer is crowded, in that its weakest molecule gains 0.6 eV less than a lone one in r²SCAN+rVV10. Any one molecule's loss can relieve that, so a fast loss may only thin the layer.", "D3's coefficients for Mo switch near these structures, by a step of about 0.17 eV for each such atom, so HSE06-D3(BJ)'s values are less sure."]}, "run_times": ["r²SCAN+rVV10 relaxation, with the learned potential PET-MAD choosing the steps, 7 runs (130 to 138 atoms): 613 to 1,466 s each on 16 vCPUs (Intel Xeon).", "r²SCAN+rVV10 single point, with a search for lower electronic states, 7 runs (130 to 138 atoms): 172 to 1,539 s each on 16 vCPUs (AMD EPYC, Intel Xeon).", "r²SCAN+rVV10 relaxation of a molecule in the DFT code, with the learned potential PET-MAD choosing the steps, 2 runs (3 to 8 atoms): 14 to 32 s each on 8 vCPUs (AMD EPYC).", "r²SCAN+rVV10 single point of a molecule in the DFT code, with a search for lower electronic states, 2 runs (3 to 8 atoms): 15 to 27 s each on 8 vCPUs (AMD EPYC).", "search for the step's paths with the learned potential PET-MAD and D3(BJ) (138 atoms): 4,284 s on 32 vCPUs (AMD EPYC).", "r²SCAN+rVV10 search for saddles and their ends in the DFT code, with the learned potential PET-MAD choosing the steps (138 atoms): 7,413 s on 16 vCPUs (AMD EPYC).", "search for the lowest product with the learned potential PET-MAD and D3(BJ) (138 atoms): 648 s on 32 vCPUs (AMD EPYC).", "r²SCAN+rVV10 search near a path's top in the DFT code, with the learned potential PET-MAD choosing the steps (138 atoms): 780 s on 16 vCPUs (AMD EPYC).", "rev-vdW-DF2 single point, with a search for lower electronic states, 4 runs (130 to 138 atoms): 67 to 237 s each on 16 vCPUs (AMD EPYC, Intel Xeon).", "optB88-vdW single point, with a search for lower electronic states, 4 runs (130 to 138 atoms): 61 to 311 s each on 16 vCPUs (AMD EPYC, Intel Xeon).", "HSE06-D3(BJ) single point, with a search for lower electronic states, 4 runs (130 to 138 atoms): 630 to 1,588 s each on 16 vCPUs (AMD EPYC, Intel Xeon).", "ωB97M-V single point, with a search for lower electronic states, 4 runs (130 to 138 atoms): 2,195 to 7,290 s each on 16 vCPUs (AMD EPYC, Intel Xeon).", "anneals by molecular dynamics, and relaxations with a learned potential, and not DFT (130 atoms): 63 s on one shared H100.", "rev-vdW-DF2 single point of a molecule in the DFT code, with a search for lower electronic states, 2 runs (3 to 8 atoms): 9 to 24 s each on 8 vCPUs (AMD EPYC).", "optB88-vdW single point of a molecule in the DFT code, with a search for lower electronic states, 2 runs (3 to 8 atoms): 16 to 20 s each on 8 vCPUs (AMD EPYC).", "HSE06-D3(BJ) single point of a molecule in the DFT code, with a search for lower electronic states, 2 runs (3 to 8 atoms): 10 to 28 s each on 8 vCPUs (AMD EPYC).", "ωB97M-V single point of a molecule in the DFT code, with a search for lower electronic states, 2 runs (3 to 8 atoms): 44 to 69 s each on 8 vCPUs (AMD EPYC).", "r²SCAN+rVV10 force constants by finite differences in the DFT code, 4 runs (130 to 138 atoms): 335 to 1,964 s each on 16 vCPUs (AMD EPYC, Intel Xeon).", "r²SCAN+rVV10 force constants by finite differences in the DFT code, 2 runs (3 to 8 atoms): 57 to 168 s each on 8 vCPUs (AMD EPYC)."]}